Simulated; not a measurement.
{"property": "adsorption energy", "adsorbate": "SiH(NMe2)3", "adsorbate_name": "tris(dimethylamino)silane", "adsorbate_formula": "C6H19N3Si", "surface": "bare bixbyite Y₂O₃(111)", "series": ["Adsorption of the dimethylaminosilanes on bare bixbyite Y₂O₃(111), changing the number of amino groups", "Adsorption of SiH(NMe2)3 on bare oxides, changing the oxide", "Adsorption of SiH(NMe2)3 on bixbyite Y₂O₃(111), changing how the surface is ended"], "definition": "The energy of the slab with one adsorbate, less those of the relaxed clean slab and the free adsorbate, so that a negative one means binding. It has no zero-point, thermal or spin–orbit term.", "method": "Plane-wave PAW DFT, with a dipole correction and Gaussian smearing of 0.01 eV, extrapolated to none. r²SCAN+rVV10 relaxed the slabs at a cutoff of 570 eV with the Γ point. rev-vdW-DF2, RPBE-D3, HSE06-D3 and ωB97M-V are self-consistent single points on those structures, at 510 eV (570 for ωB97M-V). D3 is the dftd3 library's, with zero damping for RPBE and Becke–Johnson damping for HSE06. The free adsorbate is in a box, at Γ, relaxed from a conformer that the learned potential OrbMol chose. The DFT code's cutoffs are the middle of a smooth edge, and its single points have its search for lower electronic states. The slab's runs have no spin, and that with the adsorbate was tested for a magnetic state.", "slab": "The slab was cut from the bulk crystal, with 3 trilayers, of which the lowest is held. Its back is bare and relaxed. Its cell has 72 O and 48 Y, and one adsorbate on one side, which is 0.52 per nm².", "search": "The learned potential PET-MAD with D3 and another learned potential proposed poses from 240 starts and 48 further moves. DFT took a few steps in 11 trials, and went on to relax 4. The search was for the whole molecule, and didn't look for its reactions, whose products may lie much lower. Starts were put in contact, so a barrier may lie between the gas and a structure here.", "known_errors": "Against 25 measured energies of small molecules on bare MgO, TiO₂ and ZnO, r²SCAN+rVV10 passed our check. It missed them by 0.12 eV on average (20% of their mean), always binding too strongly, and changes between like cases by 0.08 eV (23%). The other methods' errors in the energies were 9% in rev-vdW-DF2, 17% in RPBE-D3, 24% in HSE06-D3 and 19% in ωB97M-V. None of those adsorbates had Si, so this case counts as unchecked. In 76 adsorptions of molecules on silicon and, less often, its oxide and nitride, mostly weak ones, the mean differences from our values corrected to CCSD(T) were 8% (0.05 eV) for r²SCAN+rVV10, 10% for rev-vdW-DF2, 12% for ωB97M-V, 15% for RPBE-D3 and 17% for HSE06-D3. In 70 random cases, two searches that were at least as thorough as this one differed by over 0.05 eV in five (by up to 1.2 eV, or about 50%), and in a sixth only one of them found a minimum with the molecule whole. So a lower structure is missed in a few per cent or more. In 25 cases, 1.3 to 2 times the area moved the energy by 0.02 eV on average (1%), and 0.19 at most. In 27 cases on nine crystalline faces, a slab half as thick again moved it by 0.01 eV on average (1%) and 0.08 at most, but on rutile TiO₂(110) the thickness moved it by up to 0.3 eV (12%).", "adsorption_energy_eV": {"r²SCAN+rVV10": -1.67, "rev-vdW-DF2": -1.41, "RPBE-D3": -1.47, "HSE06-D3": -1.88, "ωB97M-V": -1.81}, "agreement": "The 5 functionals agree on the sign. They span 0.47 eV, or 28% of r²SCAN+rVV10's value.", "lower_product_from_another_start": {"about": "So in r²SCAN+rVV10 the whole adsorbate is at best metastable. The barrier to this wasn't calculated and may be high, and other products may lie lower.", "binding": "It is split into C6H18N3Si (bonded to the surface's O and Y) and H (bonded to the surface's Y). Within the adsorbate 1 Si–H bond opened.", "energy_from_the_same_zero_eV": {"r²SCAN+rVV10": -2.56, "rev-vdW-DF2": -2.16, "RPBE-D3": -2.1, "HSE06-D3": -2.78, "ωB97M-V": -2.8}}, "log10_of_the_desorption_rate_per_s": {"about": "Only an estimate, which takes the binding energy for the barrier. Its prefactor of 1e16 per second is assumed, and could be off by two or three powers of ten. Each 0.1 eV of error in the energy is about another, and r²SCAN+rVV10 mostly binds too strongly, so the true rate is probably higher, and may lie outside the range. A reaction may come first.", "150 °C": {"r²SCAN+rVV10": -4, "range_over_the_functionals": [-6, -1]}, "300 °C": {"r²SCAN+rVV10": 1, "range_over_the_functionals": [-1, 4]}}, "in_r²SCAN+rVV10": {"geometry": {"about": "A bond here is a distance within 0.4 Å of the sum of two covalent radii, or 0.3 Å with H.", "binding": "2 of its N are each bonded to 1 Y of the surface.", "bonds_to_the_surface": {"adsorbate N (which had bonds to 2 C and 1 Si) to surface Y (which had bonds to 5 O)": {"ang": [2.77, 2.87], "bond_index_ICOBI": [0.18, 0.14]}}, "height_of_its_lowest_C_over_the_outermost_O_ang": 1.41, "its_most_changed_bonds_free_and_adsorbed_ang": {"Si–N": [[1.716, 1.761], [1.718, 1.744], [1.713, 1.692]], "C–N": [[1.445, 1.484], [1.446, 1.478], [1.449, 1.47], [1.448, 1.456]]}, "largest_move_in_the_slab_but_for_H_ang": {"Y": 0.09}, "shortest_distance_to_its_periodic_images_ang": 8.63}, "parts_of_the_energy_eV": {"straining_the_slab": 0.13, "straining_the_adsorbate": 0.45, "joining_the_two_in_those_shapes": -2.25}, "rVV10's_term_within_the_whole_eV": -0.69, "bader_charges_e": {"net_on_the_adsorbate's_atoms": -0.04, "at_its_closest_bonds_before_and_after": {"adsorbate N (which had bonds to 2 C and 1 Si)": [-1.54, -1.52], "surface Y (which had bonds to 5 O)": [2.19, 2.21]}}, "dipole_of_the_free_adsorbate_debye": 0.69, "shift_of_the_vacuum_level_on_adsorption_eV": -0.72, "other_relaxed_structures": [{"binding": "2 of its N are each bonded to 1 Y of the surface; 1 of its H is bonded to 1 Y of the surface.", "closest_bonds": ["adsorbate N (which had bonds to 2 C and 1 Si) to surface Y (which had bonds to 5 O), 2.71 Å", "adsorbate N (which had bonds to 2 C and 1 Si) to surface Y (which had bonds to 5 O), 2.77 Å"], "energy_from_the_same_zero_eV": -1.63}], "structure": {"about": "In Å, from the slab's nearest atom, with z along the outward normal.", "cell_ang": [[14.966, 0.0, 0.0], [-7.483, 12.961, 0.0], [0.0, 0.0, 29.0]], "adsorbate": ["Si 1.33 3.55 1.76", "H 1.07 2.60 0.65", "C 0.44 1.33 3.19", "N 0.81 2.74 3.15", "C 0.79 3.40 4.44", "H 1.15 0.75 3.78", "H 0.38 0.91 2.18", "H -0.55 1.21 3.65", "H 1.05 4.45 4.34", "H 1.49 2.94 5.14", "H -0.21 3.34 4.89", "C -0.98 4.99 2.06", "N 0.37 4.98 1.48", "C 0.91 6.33 1.41", "H -1.41 3.99 2.04", "H -1.62 5.65 1.46", "H -0.97 5.37 3.09", "H 0.28 6.96 0.77", "H 1.93 6.31 1.01", "H 0.94 6.82 2.40", "C 3.72 4.90 2.46", "N 3.06 3.87 1.63", "C 3.75 2.59 1.92", "H 3.28 5.88 2.30", "H 4.76 4.97 2.16", "H 3.67 4.64 3.52", "H 3.68 2.32 2.98", "H 3.34 1.75 1.35", "H 4.81 2.71 1.66"], "nearest_atoms_of_the_slab": ["O 0.00 0.00 0.00", "O 5.76 3.45 -0.45", "O 3.96 6.55 -0.42", "Y 1.83 0.78 -0.93", "O 3.78 -0.14 -0.32", "Y 2.16 7.46 -1.30", "O 0.32 2.17 -1.84", "O 1.67 5.25 -1.46", "O -2.05 3.10 -0.45", "O 0.30 8.67 -1.39", "Y 3.81 4.43 -0.98", "Y -0.31 4.23 -1.21", "O -1.99 5.79 -1.35", "Y 5.37 1.27 -0.84", "O 3.39 2.30 -1.66", "Y -1.89 8.01 -1.28", "Y -1.65 1.03 -1.07", "Y -3.77 4.27 -1.06", "O 7.23 6.60 -0.32"]}}, "orbital_levels_from_the_vacuum_eV": {"about": "A thin slab's edges differ from a thick crystal's, and may be those of either face. An empty level within 1.2 eV of the vacuum is left out.", "r²SCAN+rVV10": {"clean_slab_over_the_whole_zone": {"highest_filled": -5.7, "lowest_empty": -2.19}, "free_adsorbate": {"highest_filled": -4.91}, "with_the_adsorbate_on_the_mesh": {"highest_filled": -4.99, "lowest_empty": -1.47, "shares_of_those_on_the_adsorbate": [0.0, 0.1]}}, "HSE06": {"clean_slab_over_the_whole_zone": {"highest_filled": -6.37, "lowest_empty": -1.99}, "free_adsorbate": {"highest_filled": -5.6}, "with_the_adsorbate_on_the_mesh": {"highest_filled": -5.65, "lowest_empty": -1.26, "shares_of_those_on_the_adsorbate": [0.0, 0.11]}}}, "runs_below": "They are those on the slab with its adsorbate, and any that ran out of memory. The references' had like inputs, and are left out with their warnings. The first steps were stopped after six on purpose, which the DFT code can call a failure.", "run_times": ["relaxations with a learned potential, and not DFT (149 atoms): 40 s on one shared H100.", "search for poses with the learned potential PET-MAD-S 1.6.0 and D3 (149 atoms): 2,246 s on 16 vCPUs (AMD EPYC).", "r²SCAN+rVV10 first steps from several poses in the DFT code, 4 runs (149 atoms): 136 to 523 s each on 8 vCPUs (AMD EPYC).", "r²SCAN+rVV10 relaxation, 4 runs (149 atoms): 308 to 751 s each on 8 vCPUs (AMD EPYC).", "r²SCAN+rVV10 single point, 3 runs (149 atoms): 297 to 560 s each on 16 vCPUs (Intel Xeon).", "rev-vdW-DF2 and RPBE single points, 2 runs (149 atoms): 86 to 106 s each on 8 vCPUs (AMD EPYC, Intel Xeon).", "HSE06 single point, 2 runs (149 atoms): 735 to 805 s each on 8 vCPUs (AMD EPYC).", "run in the DFT code that needed more memory, 2 runs: 229 to 702 s each on 8 vCPUs (AMD EPYC, Intel Xeon).", "ωB97M-V single point, 2 runs (149 atoms): 2,270 to 3,401 s each on 16 vCPUs (Intel Xeon)."]}